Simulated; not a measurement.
{"formula": "Cs2Rb4Au2O", "space_group": "I4/mmm", "property": "electric field gradients and quadrupole couplings", "method": {"name": "r²SCAN", "program": "dft", "known_error": "These runs use's own PAW data, which differ from the ground state's."}, "notes": ["The gradients are for atoms at rest. Vzz is the tensor's principal value of largest size. A coupling is the size of eQVzz/h, for the isotope's tabulated quadrupole moment Q (Stone, IAEA, INDC(NDS)-0833, 2021).", "Spin–orbit coupling is left out, which can move the gradients at and beside Au. In our tests it moved some heavy elements' by next to nothing, and Bi's in Bi₂Se₃ by over half."], "caution": "Some of these results are doubtful; see the notes after them.", "structure": {"cell": {"a": 7.988, "c": 11.677}, "sites": [["Cs", "4e", 0, 0, 0.2361], ["Rb", "8h", 0.2362, 0.2362, 0], ["Au", "4d", 0, 0.5, 0.25], ["O", "2a", 0, 0, 0]], "relaxed_in": "r²SCAN", "starting_structure": "a calculated one from the Alexandria database"}, "values": {"sites": {"Cs": {"Vzz_1e21_V_per_m2": -8.31, "asymmetry": 0.0, "isotope": "133Cs", "quadrupole_coupling_size_MHz": 0.689, "highest_NQR_line_MHz": 0.148}, "Rb": {"Vzz_1e21_V_per_m2": -6.22, "asymmetry": 0.22, "isotope": "87Rb", "quadrupole_coupling_size_MHz": 20.1, "highest_NQR_line_MHz": 10.1}, "Au": {"Vzz_1e21_V_per_m2": -6.47, "asymmetry": 0.0, "Vzz_axis": "along c", "isotope": "197Au", "quadrupole_coupling_size_MHz": 85.6, "highest_NQR_line_MHz": 42.8}, "O": {"Vzz_1e21_V_per_m2": -0.43, "asymmetry": 0.0, "isotope": "17O", "quadrupole_coupling_size_MHz": 0.269, "highest_NQR_line_MHz": 0.081}}}, "ground_state": {"method": "r²SCAN", "program": "dft", "energy_above_hull_meV_per_atom": 65, "magnetic_order": "none"}, "notes_on_the_results": {"notes": ["By Löwdin's projections in the DFT code, Au's d orbitals hold 9.90 electrons, and dxy + dx²−y² − (dxz + dyz)/2 − dz² is −0.02, with z along the axis of Vzz. These counts move charge from anions to cations, so they compare only between sites with like neighbours, and to about 0.03 electron. A positive imbalance makes Vzz more positive, but uneven p orbitals, which aren't counted, often outweigh it.", "The gradient at Au is less sure than the known error says. Those of linear gold(I) were 11 to 38% too small, and those of square-planar gold(III) up to 1.9 mm/s off, most of all where the measured one is near zero.", "At Cs, Rb and O, a coarser mesh of k-points may change the gradient by up to a quarter, or by 0.04 × 10²¹ V/m² where it is small."]}, "run_times": {"this_property": ["r²SCAN single point with electric field gradients (9 atoms, 1,152 k-points): 5.5 min on 4 vCPUs (Intel Xeon).", "r²SCAN single point with electric field gradients on a coarser k-mesh as a check (9 atoms, 8×8×8 k-mesh): 44 s on 4 vCPUs (Intel Xeon).", "r²SCAN single point (9 atoms, 6×6×6 k-mesh): 10 s on 4 vCPUs (AMD EPYC).", "Together these used 26 vCPU-minutes."]}}